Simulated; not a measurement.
{"formula": "ZrHSeI", "space_group": "R3m", "property": "band gap under pressure", "method": {"name": "r²SCAN+rVV10, from cells of slightly less and more volume with the shape and atoms relaxed, at 0 K", "program": "dft", "known_error": "In our tests of r²SCAN on nine mostly stiff crystals without moments, the gap's dE/d ln V was on average 1.0 eV from the measured one and its dE/dP 7 meV per GPa, though a soft crystal's error per GPa can be many times that."}, "notes": ["Its molecules, chains or layers are only weakly bound to one another, so the modulus, and any slope per GPa, is rough.", "The slopes leave out spin–orbit coupling, which can change them.", "The remaining notes are on the crystal's structure and ground state.", "The gap in r²SCAN+rVV10 is typically 20 to 30% too narrow, by our tests."], "caution": "Some of these results are doubtful; see the notes after them.", "structure": {"cell": {"a": 3.689, "c": 21.214}, "sites": [["Zr", "3a", 0, 0, 0], ["H", "3a", 0, 0, 0.3394], ["Se", "3a", 0, 0, 0.5874], ["I", "3a", 0, 0, 0.7667]], "relaxed_in": "r²SCAN+rVV10", "starting_structure": "a calculated one from the Alexandria database"}, "values": {"gap_slope_with_pressure_meV_per_GPa": -39.5, "gap_slope_with_log_volume_eV": 1.37, "least_direct_gap_slope_with_log_volume_eV": -0.31, "hydrostatic_bulk_modulus_GPa": 34.7}, "ground_state": {"method": "r²SCAN+rVV10", "program": "dft", "energy_above_hull_meV_per_atom": 0, "band_gap_eV": 1.81, "band_gap_with_spin_orbit_eV": 1.73, "magnetic_order": "none"}, "notes_on_the_results": {"notes": ["With 2% less and more volume (steps of 0.02 in ln V), and the shape and atoms relaxed, the pressure changes by +0.77 and −0.61 GPa, which is a bulk modulus of 34.7 GPa. Each 1% of volume changes a by 0.16% and c by 0.69%.", "The r²SCAN+rVV10 gap changes by −27 meV when squeezed and by +28 meV when stretched, so dE/d ln V is 1.37 eV and dE/dP is −39.5 meV per GPa.", "The least direct gap changes by +7 meV when squeezed and by −6 meV when stretched, so its dE/d ln V is −0.31 eV and its dE/dP is 9.0 meV per GPa.", "A slope of under 1 eV in the volume is within the method's error, so even its sign is unsure."]}, "run_times": {"this_property": ["r²SCAN+rVV10 relaxation in a fixed cell, 7 runs (4 atoms, 500 k-points): from 10 s (1 step) to 24 s (4 steps) on 4 vCPUs (Intel Xeon), summing to 1.8 min.", "r²SCAN+rVV10 single point with band energies, 3 runs (4 atoms, 108 k-points, bands at 40 k-points): 6 to 12 s each on 4 vCPUs (Intel Xeon), summing to 25 s.", "Together these used 8.8 vCPU-minutes."]}}